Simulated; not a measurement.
{"material": "amorphous As₁₈Ge₁₄Ga₆Se₆₂", "nominal_atomic_percent": {"As": 18.0, "Ga": 6.0, "Ge": 14.0, "Se": 62.0}, "how_its_cells_were_made": "A learned potential (a NEP) cooled 6 melts of about 100 atoms (starting temperature 1200 K) at 0.7 K/ps, under 0.3 GPa, and another, PET-MAD, annealed them. VASP, in r²SCAN+rVV10 without spin, then relaxed each glass's atoms and volume at 0 K. The melts were cooled under a load, which was chosen to bring six trial glasses near their measured densities. So fast a quench leaves more disorder than a real glass has, and the composition may really crystallise or unmix.", "cells": 6, "density": {"method": "The volume that VASP's r²SCAN+rVV10 gave after the learned potential's quench.", "known_error": "It was about 4% under the measured density in 32 chalcogenide glasses and films.", "g_per_cm3": 4.35}, "thermal_conductivity": {"method": "Calculated by the harmonic theory of Allen and Feldman, in r²SCAN+rVV10 without spin, by our plane-wave PAW DFT code. That relaxed each cell's atoms again at its volume, to 0.003 eV/Å, and found its force constants by perturbation theory, at 420 eV and Γ. They were interpolated to 4×4×4 wavevectors, with the long-ranged forces of the Born charges. A mode's diffusivity sums its couplings to the others by the heat flux, and we gave that sum's delta function a Gaussian's standard deviation of 0.4 to 0.41 meV, which is four spacings of the lower half of the modes. The modes have Bose–Einstein statistics, and the structure is frozen at every temperature. Anharmonicity, the long free paths of sound waves, any electrons' heat and a film's interfaces are left out.", "known_error": "It usually reads low, and it failed its check on changes. For about 35 chalcogenide glasses and films at room temperature, it gave a median of about 0.75 of the measured value, and 0.6 to 1.15 for eight in ten. Most bulk selenides read about 0.7, as did Ge₂Sb₂Te₅, the best-measured film, while one laboratory's films and two Te-rich glasses mostly read high. It followed the changes among bulk Ge–Ga–Se glasses, but among like tellurides it did worse than assuming none. Other temperatures are unchecked, and many such glasses soften or crystallise below 600 K.", "numerical_tests": "In tests on about ten chalcogenide cells, another k-point moved the value at 300 K by up to 4%, and the recommended 500 eV by about 1% at most. Leaving out the Born charges' forces lowered it by 2 to 6%. VASP's force constants, with our own sum, gave 7% more in one cell. Twice the atoms moved GeSe₂'s by −1 ± 3%.", "at_300_k_w_per_m_k": 0.158, "its_standard_error_over_the_cells": 0.003, "by_cell_at_300_k_w_per_m_k": {"1": 0.146, "2": 0.164, "3": 0.163, "4": 0.148, "5": 0.163, "6": 0.164}, "thermal_diffusivity_at_300_k_mm2_per_s": 0.118, "by_temperature_w_per_m_k": {"100 K": 0.139, "150 K": 0.15, "200 K": 0.154, "250 K": 0.157, "300 K": 0.158, "400 K": 0.159, "500 K": 0.16, "600 K": 0.16}}, "minimum_thermal_conductivity": {"method": "Cahill and Pohl's formula, for comparison, with the speeds of sound from Voigt's averages of VASP's r²SCAN+rVV10 elastic constants. For those a learned potential proposed how the ions follow a strain.", "known_error": "It reads high. For about 35 chalcogenides, the value at 300 K was a median 1.3 times the measured one, and 1.1 to 2.1 for eight in ten. Such cells' Young's moduli average about 14% under the measured ones, so the speeds are probably a little low.", "longitudinal_and_transverse_speeds_km_per_s": [2.29, 1.25], "at_300_k_w_per_m_k": 0.28, "at_high_temperature_w_per_m_k": 0.28}, "thermodynamics": {"method": "Our harmonic sums over the same r²SCAN+rVV10 modes of our DFT code, at constant volume.", "known_error": "They weren't checked against measurements. They leave out anharmonicity, expansion, the glass transition and the configurational entropy.", "heat_capacity_j_per_g_k": {"100 K": 0.22, "150 K": 0.266, "200 K": 0.288, "250 K": 0.3, "300 K": 0.307, "400 K": 0.315, "500 K": 0.318, "600 K": 0.32}, "vibrational_entropy_at_300_k_j_per_k_and_mole_of_atoms": 40.1, "zero_point_energy_mev_per_atom": 27.7}, "vibrations": {"method": "Our sums over the same harmonic r²SCAN+rVV10 modes and Allen–Feldman diffusivities of our DFT code, with the cells pooled. A participation ratio is 1 where all atoms share a mode's energy equally.", "known_error": "They weren't checked against measurements. In four cells of various glasses, VASP's wavenumbers agreed within about 5 cm⁻¹ (root mean square). So small a cell describes the lowest band poorly, and overstates a localised mode's participation ratio.", "columns": ["per cent of the modes", "their mean diffusivity in mm²/s", "per cent of the conductivity at 300 K", "their mean participation ratio at Γ", "per cent of the infrared intensity at Γ, by the Born charges of every cell"], "by_wavenumber_per_cm": {"0 to 20": [2.2, 0.484, 9.3, 0.41, 0.1], "20 to 40": [7.9, 0.29, 20.4, 0.44, 0.7], "40 to 60": [9.8, 0.223, 19.4, 0.45, 1.3], "60 to 80": [10.5, 0.176, 16.4, 0.46, 2.2], "80 to 100": [10.3, 0.139, 12.6, 0.45, 3.0], "100 to 120": [8.1, 0.105, 7.5, 0.41, 2.9], "120 to 140": [5.6, 0.065, 3.1, 0.29, 2.1], "140 to 160": [2.7, 0.023, 0.5, 0.16, 1.9], "160 to 180": [1.9, 0.015, 0.2, 0.08, 3.5], "180 to 200": [5.0, 0.023, 0.9, 0.14, 7.1], "200 to 220": [5.8, 0.026, 1.3, 0.15, 14.7], "220 to 240": [7.1, 0.037, 2.1, 0.17, 20.1], "240 to 260": [7.8, 0.043, 2.7, 0.21, 16.1], "260 to 280": [6.6, 0.039, 2.0, 0.18, 10.6], "280 to 300": [6.1, 0.026, 1.2, 0.13, 8.8], "300 to 320": [2.6, 0.018, 0.3, 0.08, 4.6], "320 to 340": [0.1, 0.002, 0.0, 0.03, 0.2]}}, "dielectric_response": {"method": "Perturbation theory in r²SCAN+rVV10 by our DFT code, on one shifted k-point, with the ions' part from the harmonic modes at Γ. One soft mode can dominate that part in a cell, so these are medians over every cell.", "known_error": "These weren't checked against measurements, and defect levels in a quenched cell's gap can inflate them. In 99 chalcogenide cells the electronic constant was a median 6% above that of a method in VASP, and the static one 9%.", "electronic_dielectric_constant": 7.14, "static_dielectric_constant": 11.1, "mean_born_charges_e": {"As": 1.63, "Ga": 2.42, "Ge": 2.46, "Se": -1.26}}, "run_times": ["r²SCAN+rVV10 relaxation, perturbation theory with a field and Allen–Feldman sums in our DFT code, 6 runs (100 atoms): 3,162 to 3,998 s each on 16 vCPUs (AMD EPYC)."]}